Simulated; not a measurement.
{"formula": "RbTlAgF3", "space_group": "P2_1/m", "property": "effective masses", "method": {"name": "r²SCAN without spin–orbit coupling or phonons, as the bare bands' conductivity masses, averaged over each edge's carriers at 300 K", "program": "The DFT code and BoltzTraP2 26.3.1", "known_error": "In our tests against HSE06 with spin–orbit coupling, r²SCAN's mean masses were 8% off for the electrons of 12 semiconductors and 13% off for the holes of nine, which were mostly too light."}, "notes": ["A carrier's mass is the harmonic mean over directions.", "The distance to the next band is the least at one k-point, among the states within 0.1 eV of the edge.", "Spin–orbit coupling on its heavy atoms can change the masses markedly.", "Coordinates of k are in the reciprocal axes of the conventional cell.", "The remaining notes are on the crystal's structure and ground state.", "r²SCAN puts Cu's and Ag's filled d levels too high, so such a compound's gap is typically 1 to 2 eV too narrow, and can close."], "caution": "Some of these results are doubtful; see the notes after them.", "structure": {"cell": {"a": 7.879, "b": 3.558, "c": 8.118, "beta": 106.61}, "sites": [["Rb", "2e", 0.0458, 0.25, 0.2657], ["Tl", "2e", 0.5846, 0.25, 0.3163], ["Ag", "2e", 0.6248, 0.25, 0.9714], ["F", "2e", 0.1823, 0.25, 0.9907], ["F", "2e", 0.1928, 0.25, 0.613], ["F", "2e", 0.642, 0.25, 0.6081]], "relaxed_in": "r²SCAN", "starting_structure": "a calculated one from the Alexandria database"}, "values": {"electron_mass_mₑ": 0.89, "electron_masses_by_direction_mₑ": {"at 2° from c": 0.45, "along b": 0.9, "at 2° from the normal to the bc plane": 28}, "electron_density_of_states_mass_mₑ": 1.7, "effective_density_of_conduction_states_at_300_K_per_cm3": 5.4e+19, "conduction_bottom_at": "Γ", "distance_to_the_next_conduction_band_eV": 1.26, "hole_mass_mₑ": 1.5, "hole_masses_by_direction_mₑ": {"along b": 0.79, "along c": 1.5, "normal to the bc plane": 47}, "hole_density_of_states_mass_mₑ": 4.7, "effective_density_of_valence_states_at_300_K_per_cm3": 2.5e+20, "valence_top_at": "near k = (0.11, 0.46, 0)", "distance_to_the_next_valence_band_eV": 0.0}, "ground_state": {"method": "r²SCAN", "program": "dft", "energy_above_hull_meV_per_atom": 48, "magnetic_order": "none"}, "notes_on_the_results": {"notes": ["A check of the slopes at some points suggests that the interpolation makes the holes about 11% too light."]}, "run_times": {"this_property": ["r²SCAN single point with band energies, 2 runs (12 atoms, 48 k-points): 4 s (bands at 1 k-point) and 8 s (bands at 72 k-points) on 4 vCPUs (AMD EPYC).", "r²SCAN single point with band energies, 4 runs (12 atoms, 48 k-points): from 8 s to 39 s (both of those: bands at 320 k-points) on 16 vCPUs, summing to 74 s.", "BoltzTraP2, band interpolation and Boltzmann transport (12 atoms, 3 bands, 586 irreducible k-points): 6 s on 4 vCPUs (AMD EPYC).", "Together these used 21 vCPU-minutes."]}}